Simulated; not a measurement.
{"material": "amorphous Zn₅₄In₄₆ oxide", "family": "amorphous oxide semiconductors", "design": {"base": "Zn", "second": "In", "second_percent": 46, "third": null, "third_percent": 0, "fourth": null, "fourth_percent": 0}, "nominal_atomic_percent": {"In": 20.63, "O": 55.16, "Zn": 24.22}, "method": "One cell of this glass, which learned potentials quenched from the melt and DFT then relaxed. One cell's values scatter about the glass's. Springs kept the hot anions from pairing. So fast a quench leaves more disorder than a real glass has, and the composition may really crystallise or unmix. VASP then calculated the cells in r²SCAN+rVV10 at one k-point, without spin. A cell counts as relaxed if no force is over 0.15 eV/Å. A learned potential proposes how the ions follow a strain or a field, and directions in which it slides are pinned. That can leave one cell's modulus a fifth too high. The moduli are Voigt's averages, an upper bound. Neighbours are counted within 1.32 times the cation's usual distance to its three nearest anions, and their means are over the cations. The mean bond length averages each kind of bond's median. The formation energy is from the elements' crystals and molecules, whose runs had their own cutoff and k-meshes, with no correction. The electrons' responses are plain r²SCAN's. The spectrum is of independent electrons on a finer mesh, with the empty bands raised by HSE06's shift. Tauc's line is fitted where α is 30,000 to 200,000 per cm, and no gap is given where it ends well below the cells' lowest transitions. The index is at 633 nm, from ε∞ in a finite field, with that spectrum's dispersion.", "check_against_measurements": {"summary": "Against measurements on dense films and bulk glasses of oxides and oxynitrides, this method's mean error, and its root-mean-square error in a change, were: density 1% low and 5% (45 cases); Young's modulus 18% low and 21% (29 cases); index 1% high and 3% (34 cases); dielectric constant κ 3% low and 37% (76 cases); Tauc gap 13% low and 23% (31 cases, and 1 with no value). Over amorphous materials of all sorts, they were 1% high and 2% for 50 bond lengths, and 1% high and 13% for 53 coordination numbers. No formation energy or thermal conductivity was compared.", "properties": {"density": {"bar": "met", "least_change_taken_as_resolved": "12%"}, "Young's modulus": {"bar": "missed, with an error in a change of 21% (23% among films), against a bar of 11% and 64% for predicting no change", "least_change_taken_as_resolved": "26%"}, "refractive index": {"bar": "missed, with an error in a change of 4.1% among films, against a bar of 3.5% and 19% for predicting no change", "least_change_taken_as_resolved": "7%"}, "dielectric constant κ": {"bar": "missed, with an error in a change of 37% (45% among films), against a bar of 15% and 90% for predicting no change", "least_change_taken_as_resolved": "57%"}, "mean bond length": {"bar": "missed, with an error in a change of 2.7% among films, against a bar of 2% and 22% for predicting no change", "least_change_taken_as_resolved": "4%"}, "mean coordination number": {"bar": "missed, with an error in a change of 13% (15% among films), against a bar of 10% and 69% for predicting no change", "least_change_taken_as_resolved": "17%"}}}, "atoms_in_the_cell": {"In": 20, "O": 53, "Zn": 23}, "density_g_per_cm3": 6.26, "youngs_modulus_gpa": 84.617, "mean_coordination": 4.767, "mean_bond_length_angstrom": 2.077, "formation_energy_ev_per_atom": -1.637, "bulk_modulus_gpa": 98.208, "shear_modulus_gpa": 31.192, "failures": [], "structure_from_the_learned_potential": {"cubic_cell_side_angstrom": 10.767, "positions_angstrom": {"In": [[3.683, 2.382, 2.31], [1.12, 2.161, 4.414], [6.866, 9.608, 9.935], [2.217, 5.836, 2.347], [5.916, 1.47, 10.636], [6.523, 4.533, 2.635], [3.659, 7.549, 5.793], [4.13, 0.978, 7.408], [2.354, 0.818, 10.335], [4.687, 6.196, 10.635], [1.165, 7.928, 7.651], [8.115, 4.01, 10.332], [1.0, 5.37, 9.621], [7.914, 1.162, 7.808], [9.815, 4.766, 2.429], [8.817, 7.594, 4.228], [0.722, 5.552, 5.297], [0.008, 3.105, 7.528], [8.397, 1.806, 2.077], [3.035, 4.474, 7.582]], "O": [[4.363, 5.539, 6.117], [9.673, 4.599, 8.962], [9.855, 1.456, 8.476], [7.284, 0.676, 3.397], [1.537, 3.4, 8.837], [7.508, 9.909, 7.853], [1.022, 8.915, 2.36], [6.792, 2.996, 1.113], [0.138, 1.454, 6.057], [7.221, 4.484, 6.668], [1.694, 1.517, 1.433], [3.203, 7.211, 1.123], [0.705, 7.48, 9.797], [8.359, 5.376, 1.146], [5.168, 0.219, 5.75], [5.383, 3.106, 3.877], [10.174, 0.994, 3.25], [9.926, 4.335, 6.046], [5.684, 7.924, 5.504], [3.212, 5.416, 9.478], [0.199, 10.451, 0.016], [2.965, 9.621, 10.688], [5.17, 0.099, 8.993], [4.001, 2.04, 0.301], [8.004, 7.083, 7.204], [7.884, 1.676, 5.824], [4.795, 9.162, 3.17], [2.119, 3.799, 5.617], [8.351, 3.548, 3.386], [1.277, 5.836, 7.397], [7.717, 8.37, 2.587], [7.173, 6.093, 4.123], [10.703, 7.723, 5.746], [3.647, 4.422, 2.665], [2.282, 6.616, 4.289], [3.194, 8.135, 7.751], [4.5, 2.977, 7.426], [5.667, 10.22, 0.819], [8.363, 9.401, 5.258], [6.433, 5.229, 9.523], [10.339, 6.363, 3.569], [7.04, 2.523, 9.082], [5.531, 7.926, 9.636], [2.307, 0.528, 8.27], [0.758, 3.797, 3.19], [2.482, 9.247, 5.315], [5.85, 6.328, 1.652], [7.951, 0.518, 0.093], [9.678, 2.783, 0.669], [0.815, 5.076, 0.936], [10.496, 9.395, 8.052], [2.975, 1.291, 3.92], [8.301, 8.065, 10.21]], "Zn": [[8.879, 5.401, 7.396], [9.745, 1.089, 10.352], [6.031, 3.913, 8.068], [3.74, 10.327, 4.374], [1.595, 8.314, 0.575], [9.059, 8.71, 6.98], [5.908, 7.523, 3.404], [6.601, 9.96, 2.475], [8.242, 3.565, 5.298], [0.811, 3.139, 1.196], [1.154, 8.387, 4.189], [6.166, 1.606, 4.743], [3.89, 4.211, 4.705], [6.503, 9.531, 6.131], [10.06, 8.883, 9.974], [4.085, 9.085, 1.401], [6.375, 6.098, 5.969], [0.549, 0.269, 7.508], [4.022, 9.128, 9.115], [0.481, 10.698, 2.011], [7.103, 6.958, 8.889], [7.699, 7.16, 1.09], [8.971, 0.399, 4.669]]}}, "structure_relaxed_by_dft": {"cubic_cell_side_angstrom": 10.723, "positions_angstrom": {"In": [[3.698, 2.382, 2.285], [1.109, 2.135, 4.37], [6.837, 9.574, 9.908], [2.218, 5.847, 2.328], [5.886, 1.478, 10.586], [6.496, 4.512, 2.624], [3.643, 7.522, 5.769], [4.114, 0.964, 7.353], [2.323, 0.883, 10.247], [4.665, 6.169, 10.597], [1.154, 7.875, 7.617], [8.086, 3.999, 10.287], [0.985, 5.328, 9.587], [7.873, 1.15, 7.783], [9.774, 4.768, 2.415], [8.765, 7.552, 4.24], [0.729, 5.492, 5.25], [0.027, 3.077, 7.487], [8.367, 1.784, 2.063], [3.025, 4.437, 7.568]], "O": [[4.335, 5.51, 6.106], [9.651, 4.575, 8.927], [9.818, 1.446, 8.422], [7.273, 0.669, 3.395], [1.535, 3.315, 8.849], [7.48, 9.851, 7.833], [1.031, 8.87, 2.35], [6.756, 2.984, 1.112], [0.086, 1.41, 5.984], [7.197, 4.454, 6.653], [1.707, 1.527, 1.431], [3.193, 7.211, 1.099], [0.689, 7.438, 9.752], [8.319, 5.362, 1.134], [5.149, 0.201, 5.716], [5.354, 3.085, 3.85], [10.15, 1.001, 3.218], [9.891, 4.303, 6.015], [5.663, 7.882, 5.469], [3.192, 5.353, 9.467], [0.215, 10.416, 0.01], [2.937, 9.641, 10.634], [5.165, 0.116, 8.945], [3.979, 2.078, 0.263], [7.963, 7.049, 7.153], [7.842, 1.674, 5.812], [4.748, 9.118, 3.166], [2.106, 3.736, 5.625], [8.325, 3.526, 3.359], [1.273, 5.773, 7.371], [7.678, 8.332, 2.597], [7.157, 6.035, 4.114], [10.65, 7.66, 5.747], [3.631, 4.419, 2.649], [2.29, 6.586, 4.283], [3.184, 8.076, 7.731], [4.485, 2.955, 7.383], [5.639, 10.208, 0.832], [8.35, 9.375, 5.237], [6.397, 5.211, 9.499], [10.305, 6.368, 3.544], [7.021, 2.523, 9.052], [5.505, 7.9, 9.612], [2.295, 0.51, 8.196], [0.754, 3.821, 3.217], [2.432, 9.215, 5.322], [5.809, 6.303, 1.665], [7.937, 0.518, 0.094], [9.646, 2.788, 0.671], [0.808, 5.071, 0.94], [10.456, 9.351, 8.026], [2.973, 1.291, 3.898], [8.266, 8.031, 10.163]], "Zn": [[8.854, 5.377, 7.36], [9.729, 1.108, 10.297], [5.994, 3.901, 8.044], [3.703, 10.279, 4.364], [1.586, 8.308, 0.542], [9.017, 8.68, 6.964], [5.865, 7.472, 3.385], [6.555, 9.916, 2.5], [8.203, 3.553, 5.265], [0.82, 3.143, 1.204], [1.12, 8.34, 4.176], [6.146, 1.594, 4.722], [3.87, 4.187, 4.69], [6.49, 9.491, 6.093], [10.01, 8.859, 9.933], [4.052, 9.079, 1.385], [6.339, 6.055, 5.949], [0.542, 0.246, 7.436], [3.997, 9.11, 9.076], [0.505, 10.658, 1.992], [7.064, 6.931, 8.837], [7.668, 7.145, 1.088], [8.988, 0.424, 4.691]]}}, "run_times": ["melt and quench on the learned potential PET-MAD-S 1.6 (with VASP's single points, to correct its pressure), 6 runs (96 to 98 atoms): 1,902 to 6,936 s each on 16 vCPUs (AMD EPYC, Intel Xeon).", "r²SCAN+rVV10 relaxation in VASP, 6 runs (96 to 98 atoms): 762 to 9,038 s each on 16 vCPUs (AMD EPYC, Intel Xeon).", "r²SCAN response to a field in VASP, 4 runs (96 to 98 atoms): 1,683 to 4,030 s each on 16 vCPUs (AMD EPYC, Intel Xeon).", "r²SCAN+rVV10 force constants in VASP, 4 runs (96 to 98 atoms): 1,392 to 2,152 s each on 16 vCPUs (AMD EPYC, Intel Xeon).", "r²SCAN+rVV10 elastic constants in VASP, 6 runs (96 to 98 atoms): 2,352 to 3,714 s each on 16 vCPUs (AMD EPYC, Intel Xeon).", "HSE06 levels in VASP, 4 runs (96 to 98 atoms): 205 to 642 s each on 16 vCPUs (AMD EPYC, Intel Xeon).", "r²SCAN optical spectrum in VASP, 4 runs (96 to 98 atoms): 1,152 to 2,218 s each on 16 vCPUs (AMD EPYC, Intel Xeon)."]}